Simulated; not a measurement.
{"material": "amorphous Hf₃₈Zr₂₉La₂₁Al₁₂ oxide", "nominal_atomic_percent": {"Al": 4.23, "Hf": 13.4, "La": 7.41, "O": 64.73, "Zr": 10.23}, "how_its_cells_were_made": "The learned potential PET-MAD-S 1.6 cooled 6 melts of about 101 atoms (starting temperature 4300 to 4500 K) at 94 to 99 K/ps, with its pressure corrected to DFT's, to 45% of their starting temperature, and then to 300 K in a few ps. VASP, in r²SCAN+rVV10 without spin, then relaxed each glass's atoms and volume at 0 K. Springs kept the hot anions from pairing. So fast a quench leaves more disorder than a real glass has, and the composition may really crystallise or unmix.", "cell": "Number 4 of 6. One cell's values scatter about the glass's.", "atoms_in_the_cell": {"Al": 5, "Hf": 14, "La": 7, "O": 66, "Zr": 10}, "structure": {"method": "A learned potential's quench, last relaxed in r²SCAN+rVV10 by our DFT code.", "cubic_cell_side_angstrom": 10.936, "positions_angstrom": {"Al": [[7.63, 10.4, 6.7], [4.41, 7.35, 1.05], [4.85, 9.47, 3.3], [1.69, 7.88, 1.35], [8.67, 6.21, 1.98]], "Hf": [[10.2, 2.16, 7.34], [7.69, 10.42, 3.92], [0.79, 8.52, 7.25], [3.31, 6.54, 4.41], [10.8, 7.28, 4.13], [2.32, 0.8, 7.34], [7.25, 7.38, 4.99], [7.53, 2.72, 5.56], [2.93, 6.58, 9.66], [7.17, 8.82, 0.91], [1.98, 9.99, 4.39], [9.04, 2.74, 2.46], [3.53, 3.14, 4.89], [0.58, 2.15, 4.47]], "La": [[6.05, 4.4, 2.23], [10.38, 10.42, 1.73], [4.43, 8.61, 6.8], [8.16, 3.35, 10.09], [10.32, 6.82, 10.07], [1.61, 4.75, 2.06], [4.16, 3.38, 9.87]], "O": [[8.79, 9.89, 10.88], [2.39, 7.15, 6.4], [10.77, 3.5, 3.16], [5.86, 7.6, 10.8], [8.31, 3.19, 7.5], [3.51, 10.63, 2.87], [9.82, 1.62, 9.33], [6.22, 10.09, 7.7], [1.4, 6.41, 0.29], [6.02, 9.15, 4.64], [3.02, 1.17, 5.42], [1.65, 3.43, 5.65], [3.53, 10.15, 8.59], [1.81, 8.07, 8.95], [1.02, 0.51, 3.3], [9.57, 2.46, 5.3], [9.05, 0.77, 3.24], [4.6, 2.4, 1.66], [3.17, 8.4, 0.3], [5.45, 3.19, 5.66], [0.61, 8.91, 0.24], [1.32, 0.51, 0.39], [2.37, 2.65, 3.24], [5.41, 8.26, 2.15], [3.53, 4.92, 6.03], [1.21, 2.22, 8.43], [1.28, 5.94, 4.43], [0.5, 0.98, 6.2], [0.33, 8.9, 5.25], [5.22, 6.7, 5.14], [6.92, 6.86, 7.03], [0.87, 10.47, 8.61], [8.26, 9.2, 5.54], [2.21, 3.04, 0.48], [10.36, 6.54, 2.33], [6.21, 10.66, 2.55], [3.91, 4.73, 3.5], [9.24, 6.68, 5.24], [8.4, 5.69, 8.93], [10.11, 1.93, 0.95], [3.98, 1.7, 8.16], [10.63, 4.17, 7.15], [7.43, 2.2, 1.17], [8.53, 4.51, 1.56], [7.35, 3.06, 3.62], [2.98, 6.93, 2.36], [4.58, 6.99, 8.51], [7.37, 6.42, 3.16], [10.55, 4.26, 10.33], [8.44, 9.02, 2.64], [2.31, 9.83, 6.43], [8.93, 0.22, 7.54], [5.63, 4.59, 8.39], [8.35, 7.16, 0.5], [9.95, 8.63, 8.37], [6.38, 4.73, 10.8], [6.19, 10.26, 10.73], [6.03, 1.9, 9.92], [1.05, 8.69, 2.87], [3.84, 0.49, 10.93], [7.16, 0.72, 5.53], [3.53, 8.63, 4.37], [4.04, 5.76, 0.21], [0.0, 6.56, 7.34], [7.47, 4.84, 5.69], [2.37, 4.98, 8.67]], "Zr": [[5.2, 0.23, 9.09], [0.48, 2.53, 10.39], [2.75, 1.28, 1.73], [1.52, 5.19, 6.82], [9.0, 5.4, 7.0], [9.77, 10.42, 9.2], [5.91, 1.02, 0.98], [6.4, 6.23, 9.44], [2.21, 9.94, 10.19], [5.56, 5.13, 6.5]]}}, "density": {"method": "The volume that VASP's r²SCAN+rVV10 gave after the learned potential's quench.", "known_error": "It was 4% from the measured density (root mean square) in 45 oxide glasses and dense films.", "g_per_cm3": 7.08}, "thermal_conductivity": {"method": "Calculated by the harmonic theory of Allen and Feldman, in r²SCAN+rVV10 without spin, by our plane-wave PAW DFT code. That relaxed the cell's atoms again at its volume, to 0.003 eV/Å, and found its force constants by perturbation theory, at 500 eV and Γ. They were interpolated to 4×4×4 wavevectors, with the long-ranged forces of the Born charges. A mode's diffusivity sums its couplings to the others by the heat flux, and we gave that sum's delta function a Gaussian's standard deviation of 1.1 meV, which is four spacings of the lower half of the modes. The modes have Bose–Einstein statistics, and the structure is frozen at every temperature. Anharmonicity, the long free paths of sound waves, any electrons' heat and a film's interfaces are left out.", "known_error": "It usually reads low, and it failed its check on films. For about 55 bulk oxide glasses at room temperature, it gave a median 0.8 of the measured value, and 0.65 to 1.1 for eight in ten. About a quarter of those were measured as diffusivities, which we multiplied by our own heat capacities. For 19 oxide and nitride films the median was 0.8 too, but that range was 0.5 to 1.6, and it predicted the changes between one laboratory's films no better than assuming none. In–Zn and In–Ga–Zn oxides read 0.45 to 0.75, and no oxide of Hf or Zr could be checked. Other temperatures are nearly unchecked, and the cold values can be much lower still, as Si₃N₄'s was at 100 K.", "at_300_k_w_per_m_k": 0.853, "along_x_y_and_z_at_300_k_w_per_m_k": [0.907, 0.793, 0.86], "by_temperature_w_per_m_k": {"100 K": 0.407, "150 K": 0.574, "200 K": 0.699, "250 K": 0.789, "300 K": 0.853, "400 K": 0.932, "500 K": 0.976, "600 K": 1.0}}, "dielectric_response": {"method": "Perturbation theory in r²SCAN+rVV10 by our DFT code, on a shifted 2×2×2 mesh, with the ions' part from the harmonic modes at Γ. One soft mode can dominate that part in a cell.", "known_error": "These weren't themselves checked against measurements. In 356 oxide cells both constants were a median 2% above those of a method in VASP, whose static constant erred by about 25% against measured oxides. That one was 1.6 to 1.8 times too high for five of nine films with much La or Zr, and only 0.4 to 0.6 of the four highest measured constants, those of Nb₂O₅, SrTa₂O₆, LaLuO₃ and a bismuth borate.", "electronic_dielectric_constant": 4.28, "static_dielectric_constant": 22.1, "mean_born_charges_e": {"Al": 2.99, "Hf": 4.94, "La": 4.27, "O": -2.46, "Zr": 4.86}}, "run_times": ["r²SCAN+rVV10 relaxation, perturbation theory with a field and Allen–Feldman sums in our DFT code (102 atoms): 713 s on 16 vCPUs (AMD EPYC)."]}